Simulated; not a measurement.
{"formula": "MgZnO2", "space_group": "Pmc2_1", "property": "a dopant's or impurity's charge states, levels and formation energy", "of": {"defect": "Ba on Zn's site"}, "series": ["Guests on Zn's site in MgZnO2 (Pmc2_1)", "Ba on Zn's site in different crystals"], "results": {"r²SCAN": {"method": {"name": "r²SCAN supercell at one k-point, searched from several starting structures in PBEsol, corrected for its size, and set against HSE06's band edges, with the energies of the states that are stable or nearly so from a larger supercell of 160 atoms", "program": "VASP 6.6.1 for the supercells and the alignment of the band edges, and our DFT code for the host's permittivities, gap in HSE06 and competing phases, with our own scripts for the search, the relaxations and the size correction", "known_error": "As it's run here, against 16 measured levels of s and p elements on a site (12 in Si or Ge), this method was 0.09 eV off on average, or 7% of the gap (34% at worst), where guessing mid-gap is 31% off. That passed our mark. It gave no value for 2 more. The tests of the method as it's run here weren't blind: the calculation, and our rules for which values count, were refined after results on those cases had been seen, though nothing was fitted to them. Localised holes have come out as much as 0.8 eV too deep, which for Zn in Ga₂O₃ was 108% of the measured depth. Formation energies were checked only for 8 interstitial 3d metals in Si, and were 0.43 eV (16%) from measured ones on average, and mostly too low.", "formation_energies": "They are VASP's, all raised by 0.01 eV, which is our DFT code's difference from it on single points at a charge of 0, each with its own elements. That is because VASP's PAW files here are lighter."}, "values": {"host_band_gap_in_HSE06_eV": 3.87, "stable_charges": [1, 0], "transition_levels": [{"charges": "+1/0", "rests_on": "the carrier's orbital in the distorted cell without it, which avoids self-interaction", "above_valence_band_eV": 0.63, "below_conduction_band_eV": 3.23, "kind": "hole localised at the defect"}], "formation_energy_with_fermi_level_at_valence_band_top_eV": {"+1": 1.33, "0": 1.96}, "formation_energy_with_fermi_level_in_mid_gap_eV": 1.96, "growth_for_these_energies": {"favours_the_defect": "most", "chemical_potentials_from_elements_at_0_K_eV": {"Ba": -4.66, "Zn": -2.18}, "in_equilibrium_with": ["the phases into which the crystal would decompose, in its place", "solid ZnO from the Materials Project", "solid BaZnO₂ from the Materials Project"]}, "unpaired_electrons": {"+1": 1, "0": 0}, "capture_of_a_carrier": {"charge_before": 1, "captures": "electron", "zero_phonon_line_eV": 3.23, "relaxation_energy_eV": 0.81, "mean_phonon_energy_meV": 52, "huang_rhys_factor": 15.5, "classical_barrier_to_nonradiative_capture_eV": 1.83, "emission_peak_if_radiative_eV": 2.43, "emission_width_at_300_K_eV": 0.55}}, "bader_charges": {"method": "Bader's partition of r²SCAN's density in our DFT code, on VASP's structures and spins, in units of e. They are usually much smaller than formal charges.", "by_the_cell's_charge": {"0": {"guest": 1.45, "atom_that_it_replaces": 1.27, "nearest_neighbours": [{"element": "O", "count": 4, "mean_charge": -1.53, "in_the_perfect_crystal": -1.5}]}}}, "second_code": {"method": "Our DFT code repeated the stable states in r²SCAN as single points on VASP's structures and spins, with its own PAW files and its own energies of the elements. It then searched each for a lower electronic state, with the spin free and the atoms held. The structures, the band edges, any change in a larger supercell and any hydrogen-like estimate are taken from the first calculation, so those aren't checked. For a localised carrier only the closed shell at its structure was repeated, since its energy is taken from that.", "levels_above_valence_band": {"(+1/0)": {"VASP_eV": 0.63, "dft_eV": 0.63, "difference_as_percent_of_the_gap": 0.0}}, "formation_energy_from_the_elements_in_mid_gap": {"VASP_eV": -0.52, "dft_eV": -0.51, "difference_as_percent": 1.9}, "search_by_charge": {"0": "It found no state more than 0.05 eV lower."}}}, "HSE06": {"method": {"name": "HSE06 supercell at one k-point, with the atoms relaxed from where r²SCAN left them after a search in PBEsol, and corrected for its size, with r²SCAN's changes of energy in a larger supercell of 160 atoms", "program": "Our DFT code, after the semilocal runs in VASP 6.6.1, with our own scripts for the search, the relaxations and the size correction", "known_error": "As it's run here, against 18 measured levels of s and p elements on a site (13 in Si or Ge), this method was 0.08 eV off on average, or 9% of the gap (36% at worst), and mostly too high, where guessing mid-gap is 32% off. That passed our mark. The tests of the method as it's run here weren't blind: the calculation, and our rules for which values count, were refined after results on those cases had been seen, though nothing was fitted to them. It usually binds a localised hole less deeply than the study in r²SCAN does."}, "values": {"host_band_gap_eV": 3.87, "stable_charges": [1, 0], "transition_levels": [{"charges": "+1/0", "above_valence_band_eV": 0.22, "below_conduction_band_eV": 3.64}], "capture_of_a_carrier": {"charge_before": 1, "captures": "electron", "zero_phonon_line_eV": 3.64, "relaxation_energy_eV": 0.97, "mean_phonon_energy_meV": 50, "huang_rhys_factor": 19.5, "classical_barrier_to_nonradiative_capture_eV": 1.85, "emission_peak_if_radiative_eV": 2.67, "emission_width_at_300_K_eV": 0.6}}}, "DD-RSH-CAM": {"method": {"name": "DD-RSH-CAM supercell at one k-point, with the atoms relaxed from where r²SCAN left them after a search in PBEsol, and corrected for its size, with r²SCAN's changes of energy in a larger supercell of 160 atoms", "program": "Our DFT code, after the semilocal runs in VASP 6.6.1, with our own scripts for the search, the relaxations and the size correction", "known_error": "As it's run here, against 16 measured levels of s and p elements on a site (13 in Si or Ge), this method was 0.10 eV off on average, or 10% of the gap (42% at worst), and mostly too high, where guessing mid-gap is 31% off. That passed our mark. It gave no value for 2 more. The tests of the method as it's run here weren't blind: the calculation, and our rules for which values count, were refined after results on those cases had been seen, though nothing was fitted to them. Localised holes have come out over 1 eV too deep, which for Li in MgO is over 150% of the measured depth."}, "values": {"host_band_gap_eV": 5.73, "stable_charges": [1, 0], "further_charges_may_be_stable": true, "transition_levels": [{"charges": "+1/0", "above_valence_band_eV": 1.72, "below_conduction_band_eV": 4.01}], "capture_of_a_carrier": {"charge_before": 1, "captures": "electron", "zero_phonon_line_eV": 4.01, "relaxation_energy_eV": 1.21, "mean_phonon_energy_meV": 51, "huang_rhys_factor": 23.5, "classical_barrier_to_nonradiative_capture_eV": 1.62, "emission_peak_if_radiative_eV": 2.8, "emission_width_at_300_K_eV": 0.67}}}}, "agreement": "The functionals r²SCAN, HSE06 and DD-RSH-CAM agree that this defect can turn positive (a donor level), and that it is stable at a charge of +1 and 0. A level counts here however deep it is, and needn't dope the crystal. Further charges may be stable in DD-RSH-CAM. The one level that can be compared is (+1/0): r²SCAN, HSE06 and DD-RSH-CAM put it 16%, 6% and 30% of the way up their gaps, and differ by 24% of the gap. These results aren't independent: the hybrids start from r²SCAN's structures and spins, or from each other's, and try no other charge, and r²SCAN takes HSE06's band edges.", "formation_energy_from_the_elements_in_mid_gap": {"about": "The guest comes from its element at 0 K, and any atom that it replaces returns to its own, so no compound limits their chemical potentials. The Fermi level is in the middle of HSE06's gap, and each method has its own lowest charge there. The elements have r²SCAN's structures and magnetic orders in each method, but for weak moments and moves worth under 0.05 eV, and any change that r²SCAN found in a larger supercell is added in each. Unless it's noted otherwise, the r²SCAN and rev-vdW-DF2 values are VASP's, shifted by our DFT code's difference from it on single points in r²SCAN. The HSE06 value comes from the same code and supercells as its levels, with no dispersion forces. The rev-vdW-DF2 value comes from single points in VASP on r²SCAN's structures and spins, at each charge within 0.5 eV of the lowest in r²SCAN. HSE06's and rev-vdW-DF2's formation energies haven't been checked against measurements.", "r²SCAN": {"program": "VASP, shifted towards our DFT code", "charge": 0, "energy_eV": -0.51}, "HSE06": {"program": "our DFT code", "charge": 0, "energy_eV": -0.25, "by_charge_with_fermi_level_at_valence_band_top_eV": {"+1": -0.48, "0": -0.25}}, "rev-vdW-DF2": {"program": "VASP, shifted towards our DFT code", "charge": 0, "energy_eV": -0.49}, "agreement": {"on_the_sign": "they agree", "spread_eV": 0.26, "spread_as_percent_of_the_mean_size": 62}}, "explaining_quantities": {"about": "These are for the first supercell, and the charges that came out stable, except those whose energy is only an estimate. Each functional relaxes from the last one's structure, and stops once it's predicted to gain under 8 meV more (16 in r²SCAN, after its first step), so distances may be a few hundredths of an Å off its own minimum, or still the last one's. One k-point can split bonds that should be equal, by as much as 6% for a soft centre in a narrow gap, and so a splitting of that size doesn't show a real distortion. A guest's move off its site may be false too. Orbitals are Kohn–Sham ones at the supercell's one k-point, which misses the band edges, and count from that functional's own valence-band top with no correction for the cell's charge, so they aren't transition levels. The nearest atoms needn't all be bonded.", "host_band_edges_on_r²SCAN's_structure_with_the_mean_potentials_aligned": {"r²SCAN": {"valence_band_top_eV": 0.0, "conduction_band_bottom_eV": 2.66}, "HSE06": {"valence_band_top_eV": -0.92, "conduction_band_bottom_eV": 2.95}}, "host_static_permittivity_in_r²SCAN_principal_values": [6.5, 6.9, 7.7], "r²SCAN": {"moments_and_shares": "within VASP's atomic spheres", "nearest_atoms_of_the_replaced_atom_Å": {"O": [1.97, 1.98, 1.98, 1.99]}, "by_charge": {"+1": {"nearest_atoms_Å": {"O": [2.39, 2.41, 2.43, 2.46]}, "guest_off_its_site_Å": 0.2, "largest_move_of_a_host_atom_Å": 0.64, "percent_of_the_trapped_carrier_on_the_guest": 7}, "0": {"nearest_atoms_Å": {"O": [2.43, 2.43, 2.44, 2.49]}, "guest_off_its_site_Å": 0.03, "largest_move_of_a_host_atom_Å": 0.53, "the_cell's_moment_μB": 0, "highest_filled_orbital": {"eV": -0.02, "percent_on_the_guest": 3}, "lowest_empty_orbital": {"eV": 3.61, "percent_on_the_guest": 1}}}}, "HSE06": {"moments_and_shares": "Hirshfeld's and Voronoi's, in our DFT code", "nearest_atoms_of_the_replaced_atom_Å": {"O": [1.97, 1.98, 1.98, 1.99]}, "by_charge": {"+1": {"nearest_atoms_Å": {"O": [2.39, 2.4, 2.41, 2.45]}, "guest_off_its_site_Å": 0.24, "largest_move_of_a_host_atom_Å": 0.66, "the_cell's_moment_μB": 1, "moment_on_the_guest_μB": 0.07, "highest_filled_orbital": {"eV": -0.05, "percent_on_the_guest": 1}, "lowest_empty_orbital": {"eV": 1.23, "percent_on_the_guest": 9}}, "0": {"nearest_atoms_Å": {"O": [2.41, 2.41, 2.41, 2.45]}, "guest_off_its_site_Å": 0.04, "largest_move_of_a_host_atom_Å": 0.5, "the_cell's_moment_μB": 0, "highest_filled_orbital": {"eV": 0.05, "percent_on_the_guest": 6}, "lowest_empty_orbital": {"eV": 4.84, "percent_on_the_guest": 1}}}}, "DD-RSH-CAM": {"moments_and_shares": "Hirshfeld's and Voronoi's, in our DFT code", "nearest_atoms_of_the_replaced_atom_Å": {"O": [1.98, 1.98, 1.98, 1.99]}, "by_charge": {"+2": {"is_settled": false, "nearest_atoms_Å": {"O": [2.35, 2.44, 2.44, 2.52], "Mg": [2.92]}, "guest_off_its_site_Å": 0.88, "largest_move_of_a_host_atom_Å": 1.5, "the_cell's_moment_μB": 0, "highest_filled_orbital": {"eV": 0.16, "percent_on_the_guest": 4}, "lowest_empty_orbital": {"eV": 6.46, "percent_on_the_guest": 2}}, "+1": {"nearest_atoms_Å": {"O": [2.37, 2.38, 2.44, 2.45]}, "guest_off_its_site_Å": 0.16, "largest_move_of_a_host_atom_Å": 0.63, "the_cell's_moment_μB": 1, "moment_on_the_guest_μB": 0.07, "highest_filled_orbital": {"eV": -0.07, "percent_on_the_guest": 3}, "lowest_empty_orbital": {"eV": 4.17, "percent_on_the_guest": 9}}, "0": {"nearest_atoms_Å": {"O": [2.41, 2.41, 2.41, 2.45]}, "guest_off_its_site_Å": 0.04, "largest_move_of_a_host_atom_Å": 0.5, "the_cell's_moment_μB": 0, "highest_filled_orbital": {"eV": 0.09, "percent_on_the_guest": 7}, "lowest_empty_orbital": {"eV": 6.73, "percent_on_the_guest": 1}}}}}, "structure": {"host": {"relaxed_in": "r²SCAN", "relaxed_by": "our DFT code", "cell": {"a": 3.265, "b": 5.614, "c": 5.153}, "sites": [["Mg", "2a", 0, 0.1706, 0], ["Zn", "2b", 0.5, 0.333, 0.5002], ["O", "2a", 0, 0.1638, 0.6163], ["O", "2b", 0.5, 0.3324, 0.1146]], "starting_structure": "an ordered model of a disordered alloy, made by putting other elements into a structure from the Materials Project or the Crystallography Open Database and relaxing it with the learned potential PET-OMat"}, "defect_in_r²SCAN": {"supercell_vectors_Å": [[-6.529, 5.614, 5.153], [-6.529, 5.614, -5.153], [-6.529, -5.614, 5.153]], "the_16_nearest_atoms_from_the_guest_by_charge_Å": {"+1": [["O", 0.21, 2.28, 0.67], ["O", 2.05, -1.04, 0.71], ["O", -1.95, -1.19, 0.83], ["O", 0.19, 0.04, -2.45], ["O", 0.17, 0.04, 3.02], ["Zn", -3.25, 0.07, -0.05], ["Zn", 0.19, 2.01, 2.61], ["Mg", -1.47, -0.89, -2.84], ["Mg", -1.45, 3.0, -0.01], ["Mg", -1.54, -2.96, -0.06], ["Zn", 0.2, 1.98, -2.71], ["Mg", 1.89, -0.91, 2.64], ["Mg", -1.52, -0.94, 2.88], ["Mg", 1.91, -2.82, -0.03], ["Mg", 1.86, -0.89, -2.75], ["Zn", 3.49, 0.03, -0.01]], "0": [["O", 0.0, 2.31, 0.76], ["O", -1.96, -1.18, 0.82], ["O", 1.97, -1.19, 0.82], ["O", 0.0, -0.03, -2.49], ["O", 0.0, -0.02, 3.09], ["Zn", 0.0, 1.91, -2.69], ["Zn", 0.0, 1.94, 2.68], ["Zn", 3.32, -0.06, 0.04], ["Zn", -3.32, -0.06, 0.04], ["Mg", 1.67, -0.97, -2.74], ["Mg", -1.67, -0.97, -2.74], ["Mg", 1.66, 2.92, 0.04], ["Mg", -1.67, 2.92, 0.04], ["Mg", -1.7, -1.0, 2.73], ["Mg", 1.7, -1.0, 2.73], ["Mg", 1.72, -2.93, 0.03]]}}}, "notes": {"on all the methods": ["Charges from +2 to −2 were calculated, in a supercell of 64 atoms whose images lie 10.0 Å apart. There, at one mean-value k-point, away from Γ, VASP relaxed 29 defect structures with PBEsol, and then, with r²SCAN, the best at each charge that the defect held. A relaxation stops, often at its first step in the second functional, once it is predicted to gain under 4 meV more in the first or 8 meV in the second (16 after its first step), and that gain is counted. One that runs out of steps may have up to 50 meV left. The size correction (after Kumagai and Oba) uses a static permittivity of 6.5 to 7.7 by axis. Of the structures in PBEsol, 4 began from random distortions, at a charge of 0. Where PBEsol left other forms near the best there, the lowest few were relaxed in r²SCAN too. That stage found no clearly lower state that is counted.", "An electron that might trap itself beside it wasn't sought.", "Only the nearest neighbours are listed, so longer bonds may be left out.", "Every value leaves out spin–orbit coupling, which in r²SCAN hardly changes the host's gap.", "The host was relaxed with its symmetry kept. On a coarser k-mesh that both codes took, VASP's gap with the supercell's PAW files differs from our DFT code's in HSE06 by −0.040 eV (−1.0%), and in DD-RSH-CAM by −0.059 eV (−1.0%). The conduction-band bottom is set by our DFT code's gap, so depths below it from VASP's cells would change by as much against VASP's own.", "DD-RSH-CAM's share of exact exchange comes from the electronic permittivity in r²SCAN, and wasn't made self-consistent. Fitted to the screening in the random-phase approximation on r²SCAN's bands, its inverse range is 1.39 Å⁻¹.", "The search can still miss a lower structure. In 91 settled defects of a random sample, twelve further random starting structures at each charge that they held lowered the least energy at some Fermi level by over 0.1 eV in 11, in r²SCAN's first supercell. The median of those falls was 0.4 eV (17% of the gap), and the largest 1.9 eV. Counting unstable charges too, 27 of 424 states fell by over 0.1 eV. This record's values include no such further random structures.", "To scale any error here, 0.1 eV is 2.6% of this crystal's gap in HSE06. The tests and other runs of ours that the methods' notes cite mostly used earlier builds of the programs."], "on r²SCAN": ["Aligned by the mean electrostatic potential, HSE06's valence-band top lies 0.92 eV below r²SCAN's, and its conduction-band bottom 0.29 eV above r²SCAN's, whose gap is 2.66 eV with the supercell's settings. Unless it is said below, a deep level stays put while those edges move, so its depth changes by that edge's shift.", "With r²SCAN, VASP also relaxed the states that are stable or nearly so in a larger supercell, of 160 atoms whose images lie 13.1 Å apart, and corrected them likewise. That changed their energies by +0.02 eV at +1 with the hole trapped and 0.00 eV at 0. The results include those changes, while the structures and the relaxation that follows a capture are the first cell's. Any other charge takes the change of the nearest one that was repeated without a trapped carrier. Counting from the valence-band top, the first cell alone gave (+1/0) at 0.66 eV.", "At the level (+1/0) the hole is localised on a single O (one with 1 Ba, 2 Mg and 1 Zn neighbours). Its energy is taken from the orbital that it empties, in the distorted cell with that orbital filled, since r²SCAN would spread it out, and moves with the valence-band top from r²SCAN to HSE06.", "At a charge of 0, it has 4 O at 2.43 to 2.49 Å, where Zn had 4 O at 1.98 Å. At a charge of +1 the defect has the localised hole. 68% of its orbital is on one O, with 7% on one Ba nearby. The O's 2 bonds to Mg, of 1.93 Å, lengthen by between 0.10 and 0.16 Å, its bond to Zn, of 1.93 Å, lengthens by 0.09 Å, and its bond to Ba, of 2.43 Å, hardly changes.", "These energies put the crystal 51 meV per atom above its competing phases of other formulas, so it is taken as level with them, which narrows the chemical potentials' range or fixes them.", "At a charge of +1 the defect can capture an electron from the conduction-band bottom, which frees 3.23 eV. The atoms then move, by 3.3 amu^½ Å in mass-weighted distance, and give 0.81 eV to phonons, so the emission peaks at 2.43 eV. Of that relaxation, 0.32 eV is the correction for the cell's size, mostly for the ions' polarisation beyond it. The motion and its forces are only those within the cell. By the forces that set off that motion, the phonons' mean energy is 52 meV, and so the Huang–Rhys factor is 16. That makes the band 0.48 eV wide at half its height in the cold, and 0.55 eV at 300 K. The two states' parabolas cross 1.8 eV up, which is the classical barrier to capture without light. Any error in HSE06's gap passes into these energies. Stiff modes rule the phonons' mean energy, so the Huang–Rhys factor is a lower bound. In our tests of an earlier version of this method in GaN, emission peaks were 0.15 to 0.9 eV too low, or 4 to 26% of its gap.", "With the Fermi level at the valence-band top, the formation energy is 2.85 eV at a charge of +2. By these runs that charge is never stable, and in a larger cell the defect may not keep it.", "O₂ is taken as no richer than at 1000 K and 1 bar, and all else is at 0 K. No growth is in equilibrium with so unstable a crystal. ", "The supercell's shape and volume were held, and the strain around this Ba reaches its images, so the formation energies may be too high or too low.", "HSE06 often makes so wide a gap too narrow, by a few tenths of an eV or, in the widest, by over 2 eV, so levels may lie further from one edge or both than is given, and one just inside the true gap may be missed. The edges' error also passes into the formation energies of charged states, and of those with a shallow or localised carrier.", "The chemical potentials rest on energies at 0 K in r²SCAN, by our DFT code, of the elements, the host and any competing phases, each relaxed within its symmetry and searched for lower magnetic states in small cells. Those phases were picked from lists of known and predicted crystals by earlier calculations and learned potentials' estimates, so one may have been missed. Unmeasured cells that seem to be only the host with a little of the guest weren't counted.", "The formation energy depends only on the difference between the two chemical potentials, and other pairs may give the same."], "on HSE06": ["Our DFT code then relaxed the perfect cell and three of the defect's structures in HSE06, on the same lattice. The perfect cell's atoms moved by up to 0.01 Å, which gained 0.01 eV, and the defect's structures were given the same moves beforehand. The valence-band top and the gap of 3.87 eV are HSE06's by our DFT code for the crystal's own cell, whose atoms were relaxed likewise, but on a k-mesh and with its symmetry kept. That hardly changed the gap.", "At each structure's end our DFT code searched for a lower electronic state, with the net spin free. The atoms were held in that search, so it can miss a state that is lower only once they have moved. For the states that count it found none more than 0.03 eV lower.", "With r²SCAN, VASP also relaxed the states that are stable or nearly so in a larger supercell, of 160 atoms whose images lie 13.1 Å apart, and corrected them likewise. That changed their energies by +0.02 eV at +1 and 0.00 eV at 0. HSE06 wasn't run in that cell, and its energies at those charges are given the same changes. Any other charge takes the change of the nearest one that was repeated without a trapped carrier. Where its own hole is spread and not trapped, that state takes the change of the one without it.", "As the Fermi level rises through the gap, the defect's charge goes from +1 to 0. (+1/0) lies 0.22 eV above the valence-band top and 3.64 eV below the conduction-band bottom. No negative state was found to be stable in the gap.", "Counting from the valence-band top, the study from r²SCAN's energies, in the same gap, has (+1/0) at 0.63 eV. That study's energy at a charge of +1 isn't plain r²SCAN's, whose self-interaction tends to spread a carrier. The trapped hole's energy is taken from its orbital, as calculated in the same structure without that carrier.", "At a charge of 0, it has 4 O at 2.41 to 2.45 Å, where Zn had 4 O at 1.98 Å. At a charge of +1, with one unpaired electron and 72% of the atoms' spin on one O, it has 4 O at 2.39 to 2.45 Å, where Zn had 4 O at 1.98 Å.", "The defect's own relaxation in HSE06 gained 0.06 eV at +2, 0.03 eV at +1 and 0.02 eV at 0. With self-interaction taken out, the study in r²SCAN traps a hole 0.63 eV from the valence-band top, at a charge of +1. Methods can differ by half an eV or more on such a carrier, even on one structure.", "At a charge of +1 the defect can capture an electron from the conduction-band bottom, which frees 3.64 eV. The atoms then move, by 3.7 amu^½ Å in mass-weighted distance, and give 0.97 eV to phonons, so the emission peaks at 2.67 eV. Of that relaxation, 0.29 eV is the correction for the cell's size, mostly for the ions' polarisation beyond it. The motion and its forces are only those within the cell. By the forces that set off that motion, the phonons' mean energy is 50 meV, and so the Huang–Rhys factor is 19. That makes the band 0.52 eV wide at half its height in the cold, and 0.60 eV at 300 K. The two states' parabolas cross 1.8 eV up, which is the classical barrier to capture without light. Any error in HSE06's gap passes into these energies. Stiff modes rule the phonons' mean energy, so the Huang–Rhys factor is a lower bound. This hybrid's light, as it's calculated here, wasn't checked against measurement.", "HSE06 often makes so wide a gap too narrow, by a few tenths of an eV or, in the widest, by over 2 eV, so levels may lie further from one edge or both than is given, and one just inside the true gap may be missed.", "The search can miss holes that are trapped on separate anions, and the hybrid was given a further start for them only where its notes say so, on one choice of atoms. So a state with several holes may lie lower than any here, by some tenths of an eV or more, which would move or add levels on the valence band's side."], "on DD-RSH-CAM": ["Our DFT code then relaxed the perfect cell and three of the defect's structures in DD-RSH-CAM, on the same lattice. The perfect cell's atoms moved by up to 0.01 Å, which gained 0.01 eV, and the defect's structures were given the same moves beforehand. The valence-band top and the gap of 5.73 eV are DD-RSH-CAM's by our DFT code for the crystal's own cell, whose atoms were relaxed likewise, but on a k-mesh and with its symmetry kept. That widened the gap by 0.01 eV. DD-RSH-CAM's share of exact exchange falls from 100% at short range to 30% at long range, which is the inverse of the crystal's electronic permittivity, and is half way between at 0.3 Å.", "At a charge of +2, some of the holes are in a bond between the host's own O atoms. In DD-RSH-CAM the lowest such bond that we found in the perfect crystal, calculated likewise, has its own level (+2/0) 0.93 eV above the valence-band top. The defect's state in DD-RSH-CAM lies only 0.07 eV lower than it would with such holes in such bonds far away (by that bond's energy in the first supercell), so they are taken as the host's, and that method counts no charge from +2 up. Whether a charge more positive than +1 is stable isn't known.", "At each structure's end our DFT code searched for a lower electronic state, with the net spin free. The atoms were held in that search, so it can miss a state that is lower only once they have moved. For the states that count it found none more than 0.03 eV lower.", "With r²SCAN, VASP also relaxed the states that are stable or nearly so in a larger supercell, of 160 atoms whose images lie 13.1 Å apart, and corrected them likewise. That changed their energies by +0.02 eV at +1 and 0.00 eV at 0. DD-RSH-CAM wasn't run in that cell, and its energies at those charges are given the same changes. Any other charge takes the change of the nearest one that was repeated without a trapped carrier. Where its own hole is spread and not trapped, that state takes the change of the one without it.", "As the Fermi level rises through the gap, the defect's charge seems to go from +2 to +1, then 0. (+2/+1) isn't settled, and came out 0.09 eV above the valence-band top and 5.64 eV below the conduction-band bottom. (+1/0) lies 1.72 eV above the valence-band top and 4.01 eV below the conduction-band bottom. No negative state was found to be stable in the gap.", "Counting from the valence-band top, the study from r²SCAN's energies, in HSE06's gap of 3.9 eV, has (+1/0) at 0.63 eV. That puts (+1/0) 3.23 eV below HSE06's conduction-band bottom. That study's energy at a charge of +1 isn't plain r²SCAN's, whose self-interaction tends to spread a carrier. The trapped hole's energy is taken from its orbital, as calculated in the same structure without that carrier.", "At a charge of 0, it has 4 O at 2.41 to 2.45 Å, where Zn had 4 O at 1.98 Å. At a charge of +1, with one unpaired electron and 85% of the atoms' spin on one O, it has 4 O at 2.37 to 2.45 Å, where Zn had 4 O at 1.98 Å. At a charge of +2, it has 4 O at 2.35 to 2.52 Å, where Zn had 4 O at 1.98 Å, and lies 0.9 Å off the site, and one O atom has moved 1.5 Å off its site, and two O have formed a bond of 1.45 Å.", "The defect's own relaxation in DD-RSH-CAM gained 0.16 eV at +2, 0.09 eV at +1 and 0.04 eV at 0. With self-interaction taken out, the study in r²SCAN traps a hole 0.63 eV from the valence-band top, at a charge of +1. Methods can differ by half an eV or more on such a carrier, even on one structure.", "At a charge of +1 the defect can capture an electron from the conduction-band bottom, which frees 4.01 eV. The atoms then move, by 3.3 amu^½ Å in mass-weighted distance, and give 1.21 eV to phonons, so the emission peaks at 2.80 eV. Of that relaxation, 0.31 eV is the correction for the cell's size, mostly for the ions' polarisation beyond it. The motion and its forces are only those within the cell. By the forces that set off that motion, the phonons' mean energy is 51 meV, and so the Huang–Rhys factor is 23. That makes the band 0.59 eV wide at half its height in the cold, and 0.67 eV at 300 K. The two states' parabolas cross 1.6 eV up, which is the classical barrier to capture without light. Any error in DD-RSH-CAM's gap passes into these energies. Stiff modes rule the phonons' mean energy, so the Huang–Rhys factor is a lower bound. This hybrid's light, as it's calculated here, wasn't checked against measurement.", "That near the valence-band top, and at so high a charge, (+2/+1) may not lie in the gap at all, given the error of the correction for the cell's size.", "In our tests on oxides of Zn, Cd or main-group metals, DD-RSH-CAM's gap was usually wider than the measured one, in nine of them by 0.7 eV on average. So this gap may be too wide, and levels may lie nearer one edge or both than is given.", "The search can miss holes that are trapped on separate anions, and the hybrid was given a further start for them only where its notes say so, on one choice of atoms. So a state with several holes may lie lower than any here, by some tenths of an eV or more, which would move or add levels on the valence band's side.", "This Ba has no valence electron left to give once the defect's charge is 0, so at +2 the further holes are on the host's atoms."]}, "run_times": ["HSE06 single point, with a search for lower states, in our DFT code, 2 runs (64 atoms): 159 to 882 s each on 8 vCPUs (AMD EPYC, Intel Xeon).", "HSE06 relaxation, with a search for lower states, in our DFT code, 4 runs (64 atoms): 133 to 440 s each on 8 vCPUs (AMD EPYC).", "HSE06 band edges of the host in our DFT code (8 atoms): 12 s on 16 vCPUs (AMD EPYC).", "HSE06 relaxation of the host's own cell in our DFT code (8 atoms): 16 s on 8 vCPUs (AMD EPYC).", "HSE06 band edges of the host in our DFT code (8 atoms): 24 s on 8 vCPUs (AMD EPYC).", "DD-RSH-CAM single point, with a search for lower states, in our DFT code, 2 runs (64 atoms): 111 to 240 s each on 8 vCPUs (AMD EPYC).", "DD-RSH-CAM relaxation, with a search for lower states, in our DFT code, 4 runs (64 atoms): 191 to 1,027 s each on 8 vCPUs (AMD EPYC, Intel Xeon).", "DD-RSH-CAM band edges of the host in our DFT code (8 atoms): 14 s on 16 vCPUs (AMD EPYC).", "DD-RSH-CAM relaxation of the host's own cell in our DFT code (8 atoms): 81 s on 8 vCPUs (Intel Xeon).", "DD-RSH-CAM band edges of the host in our DFT code (8 atoms): 54 s on 8 vCPUs (Intel Xeon).", "HSE06 single point of a reference in our DFT code, 2 runs (1 to 2 atoms): 19 to 28 s each on 8 vCPUs (AMD EPYC).", "r²SCAN single point, with a search for lower states, in our DFT code, 3 runs (64 atoms): 29 to 46 s each on 8 vCPUs (AMD EPYC, Intel Xeon).", "r²SCAN single point of a reference in our DFT code, 2 runs (1 to 2 atoms): 2 to 6 s each on 8 vCPUs (AMD EPYC)."]}